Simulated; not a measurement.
{"formula": "K3BiCl6", "space_group": "P2_1/c", "property": "Bader charges", "method": {"name": "r²SCAN+rVV10, with Bader's analysis of the density", "program": "our DFT code", "known_error": "In our tests on over 100 crystals, our DFT code's and VASP's mean charges of an element differed by 0.01 e in the median, and by about 0.3 e at most, in perchlorates, where our DFT code's match a calculation with all the electrons."}, "notes": ["A Bader charge is not an oxidation state: in a salt it's usually smaller, and in an alloy it also counts how the atoms share the space.", "Our own script averages the atoms' charges, and gives any maximum of the density on a bond between two like atoms of a non-metal or metalloid to those atoms.", "The values leave out spin–orbit coupling.", "The remaining notes are on the crystal's structure and ground state.", "Without spin–orbit coupling, the gap in r²SCAN+rVV10 of a compound of Pb, Bi or Po can be far wider than the real one, as it is in PbTe and Bi₂Te₃.", "With spin–orbit coupling a gap in r²SCAN+rVV10 is usually too narrow, so it needn't be nearer the real one than the gap without."], "caution": "The crystal's structure or ground state is in some doubt; see the notes after the results.", "structure": {"cell": {"a": 7.287, "b": 7.99, "c": 12.55, "beta": 122.92}, "sites": [["K", "2a", 0, 0, 0], ["K", "4e", 0.2078, 0.087, 0.7429], ["Bi", "2d", 0.5, 0, 0.5], ["Cl", "4e", 0.1377, 0.174, 0.442], ["Cl", "4e", 0.2596, 0.7128, 0.4217], ["Cl", "4e", 0.406, 0.0617, 0.2629]], "relaxed_in": "r²SCAN+rVV10", "starting_structure": "a calculated one from the Open Quantum Materials Database"}, "values": {"mean_charges_e": {"K": 0.87, "Bi": 1.77, "Cl": -0.73}, "mean_basin_volumes_Å3": {"K": 21.5, "Bi": 20.1, "Cl": 36.7}}, "ground_state": {"method": "r²SCAN+rVV10", "program": "our DFT code", "energy_above_hull_meV_per_atom": 21, "magnetic_order": "none"}, "notes_on_the_results": {"notes": ["The remaining notes are on the crystal's structure and ground state.", "Learned potentials relaxed some other structures of this formula and put them higher, and DFT didn't calculate them, so one may still be lower."]}, "run_times": {"this_property": ["Our DFT code, r²SCAN+rVV10 single point with Bader charges (20 atoms, 72 k-points): 20 s on 16 vCPUs (Intel Xeon)."]}}